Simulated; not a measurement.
{"formula": "Zr2SeS3", "space_group": "C2/m", "property": "point defect", "of": {"defect": "F on S's site", "site": ["S", "4i", 0.3677, 0, 0.0549]}, "method": {"name": "HSE06 supercell at one k-point, with the atoms held where r²SCAN+rVV10 left them after a search in PBEsol, and corrected for its size", "program": "VASP 6.6.1, with our DFT code for the band gap and the permittivities, and pydefect 0.10.1 for the correction"}, "notes": ["Only the nearest neighbours are listed, so longer bonds may be left out.", "A shallow level's depth isn't the hybrid's own, since the model takes its mass and permittivity from the study in r²SCAN."], "caution": "Some of these results are doubtful; see the notes after them.", "values": {"host_band_gap_eV": 1.34, "stable_charges": [1, 0], "transition_levels": [{"charges": "+1/0", "above_valence_band_eV": 1.33, "below_conduction_band_eV": 0.01, "kind": "shallow donor"}]}, "structure": {"cell": {"a": 16.075, "b": 3.707, "c": 12.832, "beta": 130.54}, "sites": [["Zr", "4i", 0.2457, 0, 0.1206], ["Zr", "4i", 0.2528, 0, 0.626], ["Se", "4i", 0.1209, 0, 0.6865], ["S", "4i", 0.1314, 0, 0.1949], ["S", "4i", 0.3677, 0, 0.0549], ["S", "4i", 0.3662, 0, 0.5518]], "relaxed_in": "r²SCAN+rVV10", "starting_structure": "a calculated one from the Alexandria database"}, "ground_state": {"method": "r²SCAN+rVV10", "program": "our DFT code", "energy_above_hull_meV_per_atom": 10, "magnetic_order": "none"}, "notes_on_the_results": {"notes": ["Charges from +1 to −1 were calculated, in a supercell of 48 atoms whose images lie 9.8 Å apart. There, at one mean-value k-point, away from Γ, VASP relaxed twelve defect structures with PBEsol, and then, with r²SCAN+rVV10, the best at each charge that the defect held. A relaxation stops, often at its first step in the second functional, once it is predicted to gain under 4 meV more in the first or 8 meV in the second, and that gain is counted. One that runs out of steps may have up to 50 meV left. The size correction (after Kumagai and Oba) uses a static permittivity of 5 to 46 by axis. Of three sites it is on the one that is lowest at a charge of +1, by 0.03 and 0.08 eV in PBEsol. Its other charges were started only there, and on another site its levels may differ.", "VASP then ran HSE06 on two of the defect's structures and on the perfect cell, with the atoms held. Those are the states that were stable in r²SCAN or might become so, and the hybrid hasn't tested any other charge. The valence-band top is the perfect cell's highest level, moved by r²SCAN's step from its k-point to the true top, and the gap of 1.3 eV is HSE06's by our DFT code.", "As the Fermi level rises through the gap, the defect's charge goes from +1 to 0. (+1/0) is shallow: no deeper state of its electron was found, and a hydrogen-like model with a calculated band mass of 0.51 free-electron masses binds it by roughly 0.014 eV. No negative state was found to be stable in the gap.", "Counting from the valence-band top, the study from r²SCAN+rVV10's energies, in the same gap, has (+1/0) shallow, about 0.014 eV from the conduction-band bottom by a hydrogen-like model.", "At a charge of +1, it has 3 Zr at 2.29 to 2.46 Å, where S had 3 Zr at 2.55 to 2.59 Å, and lies 0.7 Å off the site.", "In HSE06 some of the charge is in a band at a charge of 0, so that state is left out.", "At a charge of −1 the extra electrons spread widely from each of the search's usual starting structures that settled in PBEsol, whose conduction band lies too low. So four distorted starting structures were relaxed again at a k-point where that band lies 0.28 eV higher. None gave a settled structure with those electrons localised in the gap. A DX centre isn't ruled out.", "These further numbers aren't settled. A state at a charge of 0 isn't counted, since some of the charge is in a band. If it is counted, then by HSE06's own states, at +1 and 0, (+1/0) lies 0.11 eV inside the conduction band. The energy of so spread an electron depends on the cell. At its one k-point, the perfect crystal's lowest empty level lies 0.26 eV above the conduction-band bottom, and the electron gains up to 0.11 eV by exchange with itself.", "The remaining notes are on the crystal's structure and ground state.", "At its size, the gap in r²SCAN+rVV10 is typically 20 to 40% too narrow, by our tests, and can be under half the real one."], "on_the_method": {"known_error": "Twenty donors' levels were 0.13 eV from measured ones on average, but the eight deeper than 0.1 eV were 0.3 off and the worst 1.2."}}, "run_times": {"this_property": ["Our DFT code, r²SCAN single point, 2 runs (12 atoms): 14 s (36 k-points) and 24 s (135 k-points) on 4 vCPUs (AMD EPYC).", "Our DFT code, r²SCAN single point with band energies, 2 runs (12 atoms, 80 k-points): 9 s (bands at 69 k-points) and 15 s (bands at 157 k-points) on 16 vCPUs (AMD EPYC).", "Our DFT code, HSE06 single point with band energies (12 atoms, 60 k-points, bands at 4 k-points): 2.8 min on 16 vCPUs (AMD EPYC).", "Our DFT code, r²SCAN single point with band energies (12 atoms, 81 k-points, bands at 4 k-points): 12 s on 4 vCPUs (AMD EPYC).", "Our DFT code, r²SCAN DFPT Γ-point phonons, permittivity and Born charges with their ground state (12 atoms, 80 k-points, 320-point k-mesh for the density and further k-points of its own for the field's response): 2.5 min on 16 vCPUs (AMD EPYC).", "pydefect, finite-size charge corrections, 12 runs: 2 to 3 s each on 4 vCPUs (AMD EPYC), summing to 32 s.", "Its runs, timed or not, include those on the perfect crystal, and the semilocal search for the defect's structures."]}}